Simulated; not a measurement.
{"formula": "Mg2SiO4", "space_group": "Pnma", "property": "an insulator's band gap by Slater's half-occupation idea, a semilocal stand-in for GW", "method": {"name": "the DFT-1/2 method, starting from the crystal as relaxed in r²SCAN", "program": "VASP 6.6.1; Quantum ESPRESSO 7.5 for the free atoms' tabulated potentials", "run_in": "PBEsol-1/2", "in_general": "Ferreira, Marques and Teles's method (2008) adds to PBEsol the change in an atom's potential on losing half an electron, cut off to give the widest gap. It is self-consistent, without spin–orbit coupling. Against Tran and Blaha's measured gaps (2017), ours average 0.3 eV too wide for 32 semiconductors (at worst 1.0), and too narrow for five wide-gap oxides (0.5), seven wide-gap halides (1.0), and copper(I) oxide and halides (0.9). Quantum ESPRESSO's atomic code gives that change in the potential, and VASP the levels. Our own scripts trim the change, add it to the PAW data, choose the shells and radii, and find the band edges.", "caveats": ["Its base functional and its rule for d shells were kept here partly because the alternatives overshot measured gaps further, and this crystal may have been among those compared."]}, "values": {"band_gap_in_PBEsol-1/2_in_eV": 7.57, "excess_of_the_least_direct_gap_over_the_band_gap_in_PBEsol-1/2_in_eV": 0}, "structure": {"cell": {"a": 10.183, "b": 5.974, "c": 4.752}, "sites": [["Mg", "4a", 0, 0, 0], ["Mg", "4c", 0.2233, 0.25, 0.4911], ["Si", "4c", 0.4062, 0.25, 0.9259], ["O", "4c", 0.0535, 0.25, 0.722], ["O", "4c", 0.4084, 0.25, 0.266], ["O", "8d", 0.163, 0.5326, 0.2765]], "relaxed_in": "r²SCAN", "starting_structure": "a measured one from the Crystallography Open Database"}, "notes_on_the_results": {"notes": ["Band gap in PBEsol-1/2, by VASP, on the structure that r²SCAN gave: 7.57 eV, direct, at Γ.", "In plain PBEsol, the valence top's projection on the atoms' orbitals is 99% O p. Half an electron was taken from O 2p.", "The radius was scanned on a coarser k-mesh, where plain PBEsol gives a gap of 4.78 eV. With O 2p's potential cut off at 1.24, 1.45 and 1.70 Å, the gap is 7.33, 7.57 and 7.13 eV, so 1.42 Å was taken, at the peak of a curve through those.", "With the correction, the projection is 99% O p at the valence top, and 52% O s, 27% Mg s and 17% Si s at the conduction bottom. Only 41% of the bottom projects on the atoms' orbitals, so much of it lies outside their spheres, which those shares don't show.", "Band gap in r²SCAN itself, by our DFT code in the ground state: 5.66 eV, direct, at Γ."]}, "run_times": {"this_calculation": ["VASP, PBEsol-1/2 ground state and band-edge search, with the coarser runs that choose the correction (28 atoms, 36 k-points): 5.3 min on 16 vCPUs (Intel Xeon)."]}}